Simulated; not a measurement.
{"formula": "Ca2Pd2Ga", "space_group": "C2/c", "property": "surface energy and work function", "of": {"face": "(1 1 0)", "termination": "Ca, with Pd at 1.11 Å beneath it as cut"}, "method": {"name": "r²SCAN on a slab", "program": "dft", "known_error": "In our r²SCAN tests, work functions were 0.2 eV too low on average and up to 0.7 (37 faces of 16 crystals), and five elements' mean surface energies within 21% of measurement; compounds' are untested."}, "notes": ["The surface stress is rough: in our test on one face of a metal, it went from 0.8 to 1.9 N/m with the mesh and the thickness.", "The cut parts a slightly buckled plane of atoms, and a face that ends in the whole plane can have very different values.", "The cut breaks 18.4 Ca–Pd (3.03 to 3.10 Å), 16.1 Ca–Ca (3.61 to 3.67 Å), 13.8 Ca–Ga (3.37 to 3.40 Å) and 2.3 Pd–Pd (2.77 Å) bonds per nm², for the two new faces together.", "The slab is bare and stoichiometric. A learned potential (PET-OMat) chose its cut and starting positions, from which r²SCAN relaxed it. A reconstruction may have been missed, and no other thickness was tried."], "values": {"surface_energy_J_per_m2": 0.94, "work_function_eV": 2.53, "tensile_surface_stress_averaged_over_directions_N_per_m": 1.1, "outer_atoms_move_out_from_slab_middle_A": {"Ca": -0.19}}, "structure": {"cell": {"a": 9.877, "b": 5.682, "c": 7.802, "beta": 103.09}, "sites": [["Ca", "8f", 0.1499, 0.1359, 0.1497], ["Pd", "8f", 0.1278, 0.3679, 0.5026], ["Ga", "4e", 0, 0.6337, 0.25]], "relaxed_in": "r²SCAN", "starting_structure": "a calculated one from the Materials Project", "slab": {"atoms": 30, "thickness_A": 14.7, "surface_cell": {"a": 5.7, "b": 7.8, "gamma": 101.3}}}, "ground_state": {"method": "r²SCAN", "program": "dft", "energy_above_hull_meV_per_atom": 0, "magnetic_order": "none"}, "run_times": {"this_property": ["The learned potential PET-OMat, first guess at the structure, which DFT may not use (10 atoms): 11 s on 4 vCPUs (Intel Xeon).", "The learned potential PET-OMat, screening and relaxations of candidate slabs, 3 runs (at most 112 atoms): from 46 s (1 face) to 2.3 min (15 faces) on 16 vCPUs (AMD EPYC), summing to 4.0 min.", "r²SCAN relaxation in a fixed cell, 5 runs (cell with vacuum, 4 steps): from 45 s (30 atoms, 35 k-points) to 1.9 min (40 atoms, 28 k-points) on 16 vCPUs (AMD EPYC), summing to 6.0 min.", "r²SCAN single point, 10 runs: from 20 s (10 atoms, 900 k-points) to 2.6 min (40 atoms, 60 k-points, cell with vacuum) on 16 vCPUs (AMD EPYC), summing to 12 min.", "Together these used 5.8 vCPU-hours.", "These runs were for 5 cuts of its faces together."]}}